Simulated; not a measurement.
{"formula": "Ag2PtF6", "space_group": "R-3", "property": "one free layer's structure and bands, and the energy to peel it off the crystal", "method": {"name": "r²SCAN+rVV10, with HSE06 for the gap that is marked so", "program": "dft", "known_error": "In our tests its exfoliation energies lay within the wide scatter of measurements for three crystals and 35% under the one measurement for a fourth, the gaps of 11 monolayers were on average a fifth narrower than tunnelling spectra give on a substrate (which itself narrows them), and the ionisation energies of three dichalcogenides were within 0.15 eV of the usual values on a substrate, so that with the narrow gaps their affinities came out 0.4 to 0.6 eV too large, while wide-gap BN's ionisation energy was 1.5 eV too small. Those tests were all without HSE06."}, "notes": ["The layer's other figures leave out spin–orbit coupling.", "The shortest contact between the crystal's layers is F–F.", "The layer was relaxed with about 14 Å of vacuum between its images, keeping its symmetry, and wasn't tested for distortions or unstable vibrations. Its cell is converged to about 0.3% by its stress, with any steps made between relaxations in fixed cells.", "The space group and the ground state are the bulk crystal's, as are the sizes of the errors in the later notes, though their warnings about the method hold for the layer too.", "The remaining notes are on the crystal's structure and ground state.", "r²SCAN+rVV10 puts Cu's and Ag's filled d levels too high, so such a compound's gap is typically 1 to 2 eV too narrow, and can close."], "caution": "Some of these results are doubtful; see the notes after them.", "structure": {"free_layer": {"layer_group_in_its_standard_setting": "p-3", "cell": {"a": 6.08, "b": 6.08, "gamma": 120.0}, "columns": ["element", "x", "y", "height_Å"], "atoms": [["Ag", 0.3333, 0.6667, -0.057], ["Ag", 0.6667, 0.3333, 0.057], ["Pt", 0.0, 0.0, 0.0], ["F", 0.2751, 0.2711, -1.018], ["F", 0.7289, 0.004, -1.018], ["F", 0.996, 0.7249, -1.018], ["F", 0.004, 0.2751, 1.018], ["F", 0.2711, 0.996, 1.018], ["F", 0.7249, 0.7289, 1.018]], "relaxed_in": "r²SCAN+rVV10"}, "bulk_crystal": {"cell": {"a": 6.052, "c": 11.534}, "sites": [["Ag", "6c", 0, 0, 0.2899], ["Pt", "3a", 0, 0, 0], ["F", "18f", 0.0412, 0.2926, 0.0879]], "relaxed_in": "r²SCAN+rVV10", "starting_structure": "a calculated one, made by putting other elements into a structure from the Materials Project or the Crystallography Open Database and relaxing it with the learned potential PET-OMat"}}, "values": {"exfoliation_energy_meV_per_Å2": 26.8, "exfoliation_energy_meV_per_atom": 94, "layer_band_gap_eV": 2.71, "layer_gap_is_direct": true, "layer_valence_top_at": "M", "layer_conduction_bottom_at": "M", "layer_band_gap_hse06_eV": 4.32, "layer_band_gap_with_spin_orbit_eV": 2.69, "layer_ionisation_energy_eV": 7.47, "layer_electron_affinity_eV": 4.76, "layer_magnetic_order": "none", "layer_thickness_between_outermost_nuclei_Å": 2.04, "layer_strain_when_freed_percent": 0.5, "layer_spacing_in_the_crystal_Å": 3.84, "shortest_contact_between_layers_Å": 2.75}, "ground_state": {"method": "r²SCAN+rVV10", "program": "dft", "energy_above_hull_meV_per_atom": 0, "magnetic_order": "none"}, "notes_on_the_results": {"notes": ["Where the edges lie is less sure than the gap, since other valleys may come close.", "In HSE06, by the DFT code, at the same positions and without spin–orbit coupling, the layer's gap is 4.32 eV, direct or nearly so. The crystal's gap in HSE06 is 4.20 eV.", "In the DFT code's r²SCAN+rVV10, the layer's gap is 2.69 eV with spin–orbit coupling and 2.71 eV without.", "The remaining notes are on the crystal's structure and ground state.", "The crystal's relaxation moved far from the starting structure."]}, "run_times": {"this_property": ["r²SCAN+rVV10 single point, 13 runs (9 atoms): from 6 s to 14 s (both of those: 112 k-points) on 4 vCPUs (AMD EPYC), summing to 2.0 min.", "r²SCAN+rVV10 relaxation in a fixed cell, 3 runs (9 atoms, 16 k-points, cell with vacuum): from 13 s (7 steps) to 15 s (5 steps) on 4 vCPUs (AMD EPYC), summing to 41 s.", "r²SCAN+rVV10 single point with band energies, 4 runs (9 atoms, 16 k-points, cell with vacuum): from 9 s (bands at 7 k-points) to 15 s (bands at 20 k-points) on 4 vCPUs (AMD EPYC), summing to 48 s.", "HSE06 single point (9 atoms, 32 k-points, cell with vacuum): 14 s on 16 vCPUs (AMD EPYC).", "HSE06 single point with band energies (9 atoms, 80 k-points, bands at 1 k-point): 19 s on 16 vCPUs (AMD EPYC).", "r²SCAN+rVV10+SOC single point with band energies (9 atoms, 12 k-points, bands at 8 k-points, cell with vacuum): 15 s on 16 vCPUs (AMD EPYC).", "Together these used 27 vCPU-minutes."]}}